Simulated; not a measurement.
{"formula": "Ag7CrF12", "space_group": "R-3", "property": "magnetic ground state among collinear orders", "method": {"name": "r²SCAN+U (U = 1 eV on Cr)", "program": "dft", "known_error": "On oxides and halides with a U in our tests, it told rightly whether a magnet has a net moment or is an antiferromagnet in 158 of 184, missed measured ordered moments by 0.3 μB on average, and gave an order to 10 of 11 that really have none. Its competing phases and elements may have used one too. Put on one zero, their energies agreed within 0.13 meV per atom in nine of ten, but about one magnetic run in fifty ended in another state."}, "notes": ["The moments are spins alone, and a site's is that within a sphere whose radius is about 0.4 of its atom's shortest bond.", "A label such as Ag2 counts that element's sites, in the structure's order.", "The polarisation is averaged over about 0.1 eV."], "caution": "Some of these results are doubtful; see the notes after them.", "structure": {"cell": {"a": 12.777, "c": 6.186}, "sites": [["Ag", "3a", 0, 0, 0], ["Ag", "18f", 0.0241, 0.4407, 0.1833], ["Cr", "3b", 0, 0, 0.5], ["F", "18f", 0.0136, 0.4256, 0.6925], ["F", "18f", 0.0421, 0.9052, 0.3207]], "relaxed_in": "r²SCAN+U (U = 1 eV on Cr)", "starting_structure": "a calculated one from the Alexandria database"}, "values": {"magnetic_order": "ferromagnetic", "kind_of_order_is_decided_in_this_method": true, "net_moment_μB_per_formula_unit": 1.0, "magnetisation_T": 0.04, "site_moments_μB": {"Ag2": -0.19, "Cr": 2.35, "F1": -0.1}, "spin_polarisation_at_fermi_level_percent": 100, "whole_band_gap_of_the_insulating_spin_eV": 1.91}, "ground_state": {"method": "r²SCAN+U", "program": "dft", "energy_above_hull_meV_per_atom": 66}, "notes_on_the_results": {"notes": ["By their coarse meshes of k-points, the list's energies can be several meV off.", "The pairs that F bridges at over 140° are Ag–F–Ag at 4.46 Å (169°), all parallel.", "This is the lowest state found from 15 collinear starts. The list's distances and energies, per Cr, are from rougher runs with fewer k-points, on the structure relaxed from parallel spins. With the two compared states relaxed and with the full k-points, the best other state lies 81 meV per Cr higher. The list leaves out further states, from +47 up.", "The electrons with a U may settle in several states, and this is the lowest that a search found in this cell.", "The ground state's Fermi level lies about 0.3 eV below a gap of about 1.4 eV, with 2 holes between them for every 20 atoms. It is a half-metal, with its gap in the minority spin.", "The crystal comes out as a metal with its U, which suits insulators: a U favours moments, and an order of charges or orbitals that would open a gap can be missed."]}}